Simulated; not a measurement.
{"formula": "La6N5S", "space_group": "C2/m", "property": "plasma frequency and Fermi velocity", "method": {"name": "r²SCAN", "program": "The DFT code and BoltzTraP2 26.3.1", "known_error": "In our tests on 28 metals, its plasma frequencies missed the measured ones by 13% in the median and were mostly too high, most of all in the magnets Fe and FeSn, at 1.7 and 2.6 times the measured."}, "notes": ["BoltzTraP2 interpolated the bands from 654 irreducible k-points. The sums over the Fermi surface are at 300 K, without spin–orbit coupling. The plasma frequency is Drude's, unscreened. All electrons are taken to have one mean free path λ, which isn't calculated. Correlations that make electrons heavier are left out."], "structure": {"cell": {"a": 6.633, "b": 11.487, "c": 6.606, "beta": 109.63}, "sites": [["La", "4i", 0.2347, 0, 0.7707], ["La", "8j", 0.2334, 0.1795, 0.2451], ["N", "2a", 0, 0, 0], ["N", "4g", 0, 0.332, 0], ["N", "4h", 0, 0.169, 0.5], ["S", "2d", 0, 0.5, 0.5]], "relaxed_in": "r²SCAN", "starting_structure": "a calculated one from the Alexandria database"}, "values": {"plasma_frequency_eV": 2.95, "rms_fermi_velocity_1e5_m_per_s": 6.06, "resistivity_times_mean_free_path_1e-16_ohm_m2": 34.9, "lowest_plasma_frequency_eV": 2.85, "highest_plasma_frequency_eV": 3.09, "resistivity_times_mean_free_path_along_best_axis_1e-16_ohm_m2": 31.7, "resistivity_times_mean_free_path_along_worst_axis_1e-16_ohm_m2": 38.1}, "ground_state": {"method": "r²SCAN", "program": "dft", "energy_above_hull_meV_per_atom": 33, "magnetic_order": "none"}, "notes_on_the_results": {"notes": ["The plasma frequency is 3.09 eV at 7° from the normal to the bc plane, 2.92 along b and 2.85 at 7° from c, with a root mean square of 2.95. On their own k-mesh, these sums have 0.18 states per eV and atom at the Fermi level.", "The resistivity times λ is 31.7 × 10⁻¹⁶ Ω m² at 8° from the normal to the bc plane, 35.5 along b and 38.1 at 8° from c, with a harmonic mean of 34.9.", "The remaining notes are on the crystal's structure and ground state.", "The ground state's Fermi level lies about 0.8 eV above a gap of about 0.3 eV, with 1 electron between them for every 12 atoms."]}, "run_times": {"this_property": ["r²SCAN single point with band energies, 5 runs (12 atoms, 192 k-points): from 14 s (bands at 94 k-points) to 32 s (bands at 320 k-points) on 16 vCPUs, summing to 1.9 min.", "BoltzTraP2, band interpolation and Boltzmann transport, 3 runs (12 atoms, 3 bands): from 4 s (94 irreducible k-points) to 5 s (654 irreducible k-points) on 4 vCPUs (AMD EPYC), summing to 13 s.", "Together these used 32 vCPU-minutes."]}}